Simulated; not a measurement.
{"formula": "Mg14NiGa", "space_group": "Amm2", "property": "optical response and colour of a metal", "method": {"name": "r²SCAN", "program": "dft", "known_error": "In our tests on 21 metals, its reflectance near 633 nm missed the measured one by 4 percentage points in the median, but by 19 to 28 in copper, TiN and AuAl₂, and in an earlier test by 38 in VN."}, "notes": ["The spectrum is that of independent particles, without local fields or spin–orbit coupling. The free electrons' damping isn't calculated, but taken as 0.1 eV. The transitions between bands are smeared by 0.1 eV, and their lifetimes, which would smooth peaks and dips, are left out.", "A reflectance is a flat surface's at normal incidence, and the colour is that of its mirror reflection in daylight. They and ε are means over polarisations. The film is free-standing and has that mean ε, and the sunlight is AM1.5G. The sphere is far smaller than the wavelength, and a value for a range is a mean over photon energy.", "The lowest plasmon is taken as the first energy at which ε₁ rises through zero with an ε₂ under 2, or under 5 if that zero is sharp. The strongest peak of energy loss can lie far higher. Over 8 eV ε₁ often grazes zero, so the plasmon can be many eV wide, and another zero could have counted. Its energy hasn't been tested against measurement."], "structure": {"cell": {"a": 9.864, "b": 6.315, "c": 10.676}, "sites": [["Mg", "2a", 0, 0, 0], ["Mg", "2a", 0, 0, 0.4994], ["Mg", "4c", 0.2493, 0, 0.6705], ["Mg", "4c", 0.255, 0, 0.1688], ["Mg", "4d", 0, 0.2492, 0.2543], ["Mg", "4e", 0.5, 0.2474, 0.2315], ["Mg", "8f", 0.2786, 0.2423, 0.9263], ["Ni", "2b", 0.5, 0, 0.0149], ["Ga", "2b", 0.5, 0, 0.5025]], "relaxed_in": "r²SCAN", "starting_structure": "a calculated one from the Alexandria database"}, "values": {"unscreened_plasma_energy_of_free_electrons_eV": 4.95, "least_unscreened_plasma_energy_over_polarisations_eV": 4.86, "polarisation_of_plasmon_and_onset": "none, as they are those of the mean ε", "lowest_plasmon_eV": 11.47, "interband_onset_eV": null, "reflectance_percent": {"450 nm": 86, "550 nm": 85, "633 nm": 84, "650 nm": 84}, "permittivity_at_633_nm": {"ε1": -32, "ε2": 19}, "interband_ε2": {"0.5 eV": 129, "0.75 eV": 87, "1 eV": 72, "1.25 eV": 61, "1.5 eV": 42, "2 eV": 18, "3 eV": 4.4, "5 eV": 0.99}, "plasmonic_quality_−ε1/ε2_at_633_nm": 1.7, "colour_CIELAB": {"L*": 94, "a*": 0, "b*": -1, "C*": 1}, "sunlight_absorbed_by_an_opaque_piece_percent": 17, "daylight_through_a_10_nm_film_percent": 18, "width_of_hyperbolic_range_eV": 0.0, "absorption_of_a_small_sphere_in_water_um2_per_um3": {"400 to 700 nm": 6.3, "700 to 1350 nm": 1.8}, "mean_interband_ε2_from_800_to_2500_nm": 74}, "ground_state": {"method": "r²SCAN", "program": "dft", "energy_above_hull_meV_per_atom": 83, "magnetic_order": "none"}, "notes_on_the_results": {"notes": ["The free electrons' plasma energy is 4.95 eV (5.0 along a, 4.9 along b and 5.0 along c). With the transitions between bands, the lowest plasmon lies at 11.47 eV, where the mean ε₁ rises through zero and ε₂, with the free electrons' part, is 0.13.", "The mean ε₂ of the transitions between bands is already over 1 at 0.3 eV, the lowest energy that is looked at, so no onset is given. A clear window, in which it stays under 1 just above the plasmon, is looked for only where the plasmon lies under 5 eV.", "The absorption of a small sphere of it in water has no strong, clear peak between 0.5 and 5 eV, but rises to 286 μm² per μm³ by 5 eV. The sphere's plasmon needs ε₁ near −3.5 and a small ε₂."]}, "run_times": {"this_property": ["r²SCAN single point with independent-particle optics (16 atoms, 180 k-points, 189 bands, k·p interpolation between the k-points): 4.6 min on 4 vCPUs (Intel Xeon)."]}}